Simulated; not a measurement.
{"material": "amorphous SiO₂/largely crystalline HfO₂ with an oxide layer of 75% Ga and 25% La", "family": "dipole layers between amorphous silica and largely crystalline hafnia", "design": {"dopant": "Ga", "codopant": "La", "share": 25}, "added_cations_1e14_per_cm2": {"Ga": 5.44, "La": 1.81}, "method": "Learned potentials made this structure. NEP89 quenched the two films, and PET-MAD relaxed them, and then, with every mass set to 25 u, melted the middle of the stack at 5000 K, held it at 3200 K for 4.5 ps, cooled it to 1400 K in 9 ps and then to 100 K, and relaxed it. r²SCAN at 500 eV (PAW, Γ point, dipole correction) then relaxed it for up to 12 steps, towards 0.12 eV/Å. Atoms tagged 0 stayed where the potentials put them, and those tagged 2 moved as one body. The undoped stacks' and crystalline oxides' values were calculated beforehand in the DFT code, with the same PAW files. A threshold shift is the vacuum step of a blank, which is the same stack with a layer of HfO₂, less this stack's.", "check_against_measurements": "This method missed its check: for six elements, differences between mean shifts were 0.32 V off, where 0.25 was allowed and predicting no change gives 0.44. That supports a large change's direction, and not its size. The other quantities are unchecked. No measured shift was compared for Ga.", "limits": "There is no silicon channel, gate metal or fixed charge, and the layer was put at the interface by hand. The potentials have no explicit long-range electrostatics. PET-MAD's energies favour large dipoles more than r²SCAN's do, so it probably exaggerates differences between layers. The slab's free faces can set its gap. The melt's height is fixed by an assumed volume for each oxide, which the added thickness mostly repeats.", "note": "This is one small glass. Its step scatters from glass to glass by 0.6 to 1.2 V, depending on the layer, so only the mean of many is a prediction. A state's shares are as the DFT code divides it among the atoms, and another division would give other shares.", "zero_of_the_shifts": "The blank only adds HfO₂ to HfO₂, which should shift nothing, yet its vacuum step lies 0.26 ± 0.05 V from that of the stack with no layer, for an unknown cause. So the zero of these shifts is unsure by about that much, and those from the blank were mostly more negative than the measured ones. This layer's mean shift is negative from the blank and positive from the stack with no layer, so the calculation doesn't show which way it moves a threshold.", "threshold_shift_of_all_cells_V": {"mean": -0.151, "standard_error": 0.07, "cells": 128, "mean_from_the_stack_with_no_layer": 0.114}, "r2SCAN": {"vacuum_step_hafnia_less_silica_eV": -1.502, "slab_gap_eV": 3.86, "highest_filled_state_shares": {"O": 0.95, "Si": 0.0, "Hf": 0.0, "Ga": 0.04, "La": 0.0}, "lowest_empty_state_shares": {"O": 0.41, "Si": 0.0, "Hf": 0.56, "Ga": 0.01, "La": 0.01}, "threshold_shift_V": -0.356, "largest_force_left_eV_per_angstrom": 0.183, "dopants": {"Ga": {"effective_coordination_number": 3.68, "oxygen_bond_angstrom": 1.847, "share_of_its_oxygens_on_Si": 0.11, "share_of_its_oxygens_on_Hf": 0.61}, "La": {"effective_coordination_number": 5.66, "oxygen_bond_angstrom": 2.46, "share_of_its_oxygens_on_Si": 0.14, "share_of_its_oxygens_on_Hf": 0.71}}, "Si_O_Si_bridges": 47, "oxygens_on_one_Si": 2, "O_O_bonds": 0}, "structure_from_the_learned_potentials": {"cell_angstrom": [10.5, 10.5, 29.0], "elements": "O O Si O Si O O O O O Si Si O O O O O O O Si O O Si O O O O O Si O O O O Si O Si O Si O O Si O O O Si O O O Si O Si Si Si Si Si O O O O O O O O O Si Si Si Si O Si O Si Hf O O O Hf Hf O O O O O O Hf Hf O O O O O O O O O O O O O O O Hf Hf O O Hf Hf O O Hf Hf O O O Hf O O Hf Hf Hf O Hf O O O O O Hf O O Hf Hf O Hf O O O O Hf Hf O O Hf Hf O O O Ga La O O Ga O O Ga O O Ga Ga O La O Ga O", "tags": "00010011011110000011101100110101000001010110010010111111110011111000000011221221212122212111122122222211211112222122112211212112221121111212111211111111111111111111", "positions_angstrom": [[3.497, 2.172, 6.315], [4.709, 10.22, 8.642], [0.591, 2.062, 8.677], [7.485, 2.586, 9.34], [2.102, 1.363, 6.325], [1.678, 7.81, 5.218], [0.615, 2.146, 10.296], [3.283, 3.63, 11.576], [9.574, 1.588, 8.334], [8.606, 0.464, 10.532], [6.998, 4.042, 9.784], [9.552, 5.192, 11.406], [5.747, 3.896, 10.774], [1.025, 2.388, 5.66], [9.637, 4.157, 6.408], [4.038, 8.484, 5.87], [7.383, 0.137, 8.284], [5.687, 0.768, 6.475], [4.684, 7.931, 11.028], [4.461, 4.698, 11.346], [10.36, 5.938, 10.207], [10.448, 8.305, 8.95], [4.618, 1.014, 9.615], [8.185, 4.68, 10.69], [1.365, 6.654, 7.598], [8.922, 6.267, 8.029], [8.36, 7.649, 10.324], [2.342, 7.826, 9.865], [2.509, 8.99, 5.976], [8.89, 9.234, 12.438], [2.26, 10.498, 5.45], [3.296, 1.211, 10.524], [4.19, 7.248, 8.246], [8.236, 1.189, 9.152], [9.948, 6.637, 5.683], [6.011, 10.142, 7.617], [7.526, 5.428, 5.988], [3.838, 7.196, 9.844], [5.747, 3.474, 6.39], [7.258, 0.886, 12.827], [4.978, 2.168, 6.93], [9.204, 6.416, 12.473], [10.329, 3.924, 12.113], [4.911, 2.234, 8.573], [9.001, 5.64, 6.537], [6.858, 7.584, 12.52], [5.216, 6.1, 6.35], [1.629, 1.094, 7.874], [0.365, 2.37, 11.882], [0.963, 3.523, 8.037], [5.307, 8.068, 12.536], [9.5, 7.036, 9.33], [5.727, 0.653, 12.314], [3.227, 2.078, 11.929], [8.35, 7.75, 11.961], [3.884, 5.632, 10.163], [4.829, 5.464, 12.682], [1.76, 1.936, 12.605], [6.573, 4.87, 8.443], [2.074, 9.091, 7.528], [5.347, 9.686, 12.836], [5.806, 0.8, 10.702], [9.794, 1.371, 12.602], [4.525, 1.634, 12.826], [8.64, 0.326, 12.13], [6.244, 4.941, 6.836], [4.938, 7.596, 6.878], [1.471, 7.997, 8.523], [6.199, 8.6, 7.15], [1.042, 6.544, 5.999], [1.518, 5.007, 5.715], [0.704, 3.779, 6.435], [9.866, 8.972, 19.644], [1.08, 2.727, 16.491], [6.35, 6.505, 21.967], [9.85, 3.982, 21.778], [6.317, 3.644, 19.684], [8.1, 5.39, 22.26], [8.096, 9.269, 23.713], [8.173, 10.336, 20.086], [6.35, 3.981, 21.776], [6.359, 7.484, 18.109], [2.85, 6.504, 21.969], [9.83, 7.473, 17.949], [4.6, 5.391, 22.259], [1.098, 0.142, 22.245], [8.103, 6.83, 23.78], [6.39, 10.17, 18.164], [9.849, 1.262, 21.959], [5.029, 0.769, 16.237], [8.158, 7.811, 19.842], [8.039, 2.532, 19.875], [4.638, 2.518, 19.944], [4.597, 9.27, 23.717], [4.6, 6.829, 23.782], [1.134, 5.105, 20.083], [6.347, 9.233, 21.764], [4.598, 4.016, 23.728], [9.85, 6.507, 21.958], [4.598, 1.574, 23.774], [9.85, 9.236, 21.762], [6.351, 7.98, 23.35], [4.544, 6.368, 18.359], [4.575, 10.33, 20.067], [2.85, 9.231, 21.763], [8.095, 6.275, 18.382], [9.835, 3.593, 19.739], [2.812, 10.308, 18.071], [2.843, 4.912, 18.05], [1.099, 5.39, 22.258], [9.85, 7.978, 23.344], [1.1, 4.016, 23.73], [1.099, 1.574, 23.776], [0.998, 5.613, 16.301], [2.85, 7.979, 23.35], [2.849, 1.257, 21.958], [9.814, 4.867, 18.207], [4.591, 1.006, 18.36], [9.85, 2.723, 23.357], [6.349, 2.723, 23.356], [2.788, 7.455, 18.057], [1.24, 1.295, 18.209], [8.098, 4.016, 23.732], [8.047, 5.079, 20.085], [2.848, 3.98, 21.774], [4.56, 7.836, 19.81], [4.56, 5.109, 20.074], [4.598, 0.141, 22.244], [1.095, 6.829, 23.78], [6.349, 1.257, 21.961], [8.072, 1.05, 18.366], [2.94, 3.663, 19.69], [8.099, 1.574, 23.778], [2.791, 8.963, 19.591], [1.038, 10.393, 19.995], [1.175, 2.572, 19.795], [1.049, 7.815, 19.823], [1.098, 9.269, 23.716], [1.09, 6.277, 18.389], [8.099, 0.144, 22.244], [6.71, 3.602, 15.298], [4.967, 6.395, 16.237], [6.374, 8.875, 19.684], [2.849, 2.723, 23.354], [8.109, 1.526, 16.34], [0.492, 8.545, 15.464], [3.632, 4.314, 15.158], [2.307, 4.098, 16.31], [5.808, 8.848, 15.887], [9.787, 10.116, 17.882], [3.023, 2.306, 18.083], [9.558, 8.791, 16.497], [2.144, 6.448, 13.727], [4.66, 7.639, 13.958], [6.305, 5.138, 16.144], [8.075, 5.677, 16.4], [6.228, 4.933, 18.111], [3.833, 5.885, 14.185], [1.146, 6.973, 15.039], [7.91, 8.792, 15.84], [9.393, 3.585, 16.118], [6.296, 2.259, 18.062], [6.33, 2.011, 16.046], [9.806, 2.176, 18.203]]}, "structure_after_r2SCAN": {"cell_angstrom": [10.5, 10.5, 29.0], "elements": "O O Si O Si O O O O O Si Si O O O O O O O Si O O Si O O O O O Si O O O O Si O Si O Si O O Si O O O Si O O O Si O Si Si Si Si Si O O O O O O O O O Si Si Si Si O Si O Si Hf O O O Hf Hf O O O O O O Hf Hf O O O O O O O O O O O O O O O Hf Hf O O Hf Hf O O Hf Hf O O O Hf O O Hf Hf Hf O Hf O O O O O Hf O O Hf Hf O Hf O O O O Hf Hf O O Hf Hf O O O Ga La O O Ga O O Ga O O Ga Ga O La O Ga O", "tags": "00010011011110000011101100110101000001010110010010111111110011111000000011221221212122212111122122222211211112222122112211212112221121111212111211111111111111111111", "positions_angstrom": [[3.497, 2.172, 6.315], [4.709, 10.22, 8.642], [0.591, 2.062, 8.677], [7.499, 2.592, 9.384], [2.102, 1.363, 6.325], [1.678, 7.81, 5.218], [0.635, 2.144, 10.292], [3.291, 3.57, 11.364], [9.574, 1.588, 8.334], [8.634, 0.423, 10.498], [7.007, 4.059, 9.793], [9.575, 5.19, 11.389], [5.795, 3.972, 10.836], [1.025, 2.388, 5.66], [9.637, 4.157, 6.408], [4.038, 8.484, 5.87], [7.383, 0.137, 8.284], [5.687, 0.768, 6.475], [4.795, 8.208, 10.749], [4.463, 4.679, 11.422], [10.387, 5.955, 10.215], [10.448, 8.305, 8.95], [4.607, 1.008, 9.603], [8.211, 4.712, 10.666], [1.365, 6.654, 7.598], [8.922, 6.267, 8.029], [8.355, 7.617, 10.307], [2.334, 7.83, 9.866], [2.509, 8.99, 5.976], [8.742, 9.22, 12.422], [2.26, 10.498, 5.45], [3.297, 1.124, 10.539], [4.19, 7.248, 8.246], [8.236, 1.189, 9.152], [9.948, 6.637, 5.683], [6.011, 10.142, 7.617], [7.526, 5.428, 5.988], [3.853, 7.277, 9.822], [5.747, 3.474, 6.39], [7.302, 1.026, 12.74], [4.978, 2.168, 6.93], [9.174, 6.415, 12.49], [10.301, 3.899, 12.1], [4.911, 2.234, 8.573], [9.001, 5.64, 6.537], [6.731, 7.486, 12.361], [5.216, 6.1, 6.35], [1.629, 1.094, 7.874], [0.382, 2.35, 11.877], [0.963, 3.523, 8.037], [5.251, 8.179, 12.304], [9.511, 7.032, 9.323], [5.781, 0.725, 12.259], [3.225, 2.07, 11.892], [8.258, 7.73, 11.93], [3.965, 5.78, 10.357], [4.66, 5.2, 12.91], [1.78, 1.952, 12.602], [6.573, 4.87, 8.443], [2.074, 9.091, 7.528], [5.466, 9.74, 12.786], [5.829, 0.849, 10.657], [9.835, 1.311, 12.572], [4.548, 1.658, 12.796], [8.639, 0.32, 12.093], [6.244, 4.941, 6.836], [4.938, 7.596, 6.878], [1.471, 7.997, 8.523], [6.199, 8.6, 7.15], [1.042, 6.544, 5.999], [1.518, 5.007, 5.715], [0.704, 3.779, 6.435], [8.945, 8.83, 19.026], [0.12, 2.535, 15.867], [5.391, 6.33, 21.347], [8.891, 3.807, 21.157], [5.358, 3.513, 19.054], [7.14, 5.215, 21.639], [7.136, 9.094, 23.093], [7.25, 10.18, 19.462], [5.39, 3.806, 21.156], [5.386, 7.338, 17.509], [1.89, 6.329, 21.349], [8.907, 7.347, 17.336], [3.64, 5.216, 21.639], [0.139, -0.033, 21.625], [7.143, 6.655, 23.159], [5.424, 10.048, 17.61], [8.889, 1.086, 21.339], [4.041, 0.663, 15.692], [7.218, 7.666, 19.21], [7.074, 2.393, 19.266], [3.671, 2.373, 19.333], [3.638, 9.095, 23.097], [3.64, 6.654, 23.162], [0.179, 4.944, 19.454], [5.387, 9.058, 21.144], [3.638, 3.841, 23.108], [8.89, 6.332, 21.337], [3.638, 1.399, 23.154], [8.89, 9.061, 21.142], [5.391, 7.804, 22.73], [3.592, 6.209, 17.764], [3.604, 10.163, 19.466], [1.89, 9.056, 21.143], [7.158, 6.155, 17.755], [8.87, 3.46, 19.112], [1.85, 10.159, 17.475], [1.876, 4.754, 17.429], [0.139, 5.215, 21.638], [8.89, 7.803, 22.724], [0.141, 3.841, 23.11], [0.139, 1.398, 23.156], [0.072, 5.429, 15.622], [1.89, 7.804, 22.73], [1.889, 1.082, 21.338], [8.864, 4.754, 17.589], [3.606, 0.877, 17.781], [8.89, 2.548, 22.737], [5.389, 2.548, 22.736], [1.854, 7.3, 17.431], [0.243, 1.137, 17.569], [7.138, 3.841, 23.112], [7.088, 4.936, 19.458], [1.888, 3.805, 21.154], [3.604, 7.668, 19.208], [3.603, 4.953, 19.448], [3.638, -0.034, 21.624], [0.135, 6.654, 23.16], [5.389, 1.082, 21.341], [7.113, 0.915, 17.772], [1.957, 3.498, 19.069], [7.139, 1.399, 23.158], [1.836, 8.802, 18.978], [0.095, 10.218, 19.419], [0.194, 2.408, 19.164], [0.108, 7.639, 19.198], [0.138, 9.094, 23.096], [0.142, 6.12, 17.745], [7.139, -0.031, 21.624], [5.903, 3.438, 14.791], [4.031, 6.243, 15.599], [5.422, 8.712, 19.083], [1.89, 2.548, 22.734], [7.123, 1.308, 15.755], [-0.354, 8.346, 14.874], [2.732, 4.1, 14.61], [1.37, 3.893, 15.702], [4.94, 8.819, 15.417], [8.984, 10.016, 17.274], [2.045, 2.163, 17.468], [8.728, 8.671, 15.896], [1.642, 6.525, 13.273], [4.223, 7.689, 13.404], [5.436, 5.027, 15.477], [7.161, 5.603, 15.767], [5.292, 4.802, 17.468], [3.186, 5.817, 13.896], [0.302, 6.791, 14.367], [7.052, 8.722, 15.361], [8.416, 3.422, 15.5], [5.338, 2.129, 17.469], [5.36, 1.88, 15.482], [8.823, 2.062, 17.581]]}, "run_times": ["melt and quench of 2 cells with the learned potential PET-MAD, 64 runs (164 atoms): 2,254 to 5,695 s each on 4 vCPUs (AMD EPYC, Intel Xeon).", "r²SCAN relaxation, 128 runs (164 atoms): 129 to 1,368 s each on 16 vCPUs (AMD EPYC, Intel Xeon).", "HSE06 single point, 4 runs (164 atoms): 398 to 776 s each on 16 vCPUs (AMD EPYC)."]}